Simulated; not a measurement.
{"formula": "RuIn3", "space_group": "P4_2/mnm", "property": "vacancy", "of": {"defect": "In vacancy", "site": ["In", "4c", 0, 0.5, 0], "charge": 0}, "method": {"name": "r²SCAN supercell, relaxed in a fixed cell", "program": "dft", "known_error": "In 25 pure metals the vacancy's energy was 0.3 eV from the measured one on average and up to 1.1 eV off, and five vacancies other than O's in compounds with a gap were 0.2 to 1.1 eV too low; no alloy or metallic compound was checked, and of magnetic compounds only two oxides, whose O vacancies were 0.3 and 0.9 eV too high."}, "notes": ["It is in a supercell of 64 atoms that repeats every 12.3 Å.", "In the compound the chemical potential of In is at most its element's, and wherever it is lower, the vacancy costs less by as much.", "Only the neutral defect was calculated, though in a crystal with a gap a charged one may cost less.", "An element's sites are numbered in the order in which the structure lists them.", "The remaining notes are on the crystal's structure and ground state.", "In an intermetallic compound, boride, carbide or silicide of a transition metal, the gap in r²SCAN can be too wide as well as too narrow."], "values": {"formation_energy_with_its_atom_put_in_its_element_eV": 2.51, "the_same_with_no_atom_moved_eV": 2.73, "element_as": "tetragonal In (space group I4/mmm)", "change_of_net_moment_muB": null}, "structure": {"cell": {"a": 7.022, "c": 7.297}, "sites": [["Ru", "4f", 0.156, 0.156, 0], ["In", "4c", 0, 0.5, 0], ["In", "8j", 0.3448, 0.3448, 0.2636]], "relaxed_in": "r²SCAN", "starting_structure": "a calculated one from the Materials Project"}, "ground_state": {"method": "r²SCAN", "program": "dft", "energy_above_hull_meV_per_atom": 0, "magnetic_order": "none"}, "notes_on_the_results": {"notes": ["Of the sites that DFT relaxed, the cheapest is In1.", "Relaxing moves the nearest atoms: 2 Ru by 0.13 Å outwards; 4 In by 0.08 Å inwards.", "It has a moment of 1.23 μB. This cell's electrons don't divide between the spins in whole numbers, as a lone defect's would, so its moment is unsure. The crystal's gap in r²SCAN is 0.39 eV, and the vacancy leaves 3.0 empty states in it, about 0.2 eV above the valence band (from −0.2 to 0.4 eV in this cell).", "A learned potential (PET-OMat) gave DFT its first guesses, and found no other low minimum by pushing the atoms around this vacancy. Also relaxed: In2, 0.36 eV higher (its largest move is In's 0.19 Å).", "The remaining notes are on the crystal's structure and ground state.", "The crystal's relaxation began in space group P-4n2 with 16 atoms in the primitive cell, and ended within 0.03 Å of the higher symmetry of space group P4_2/mnm."]}, "run_times": {"this_property": ["The learned potential PET-OMat, relaxations of a supercell with a vacancy (63 atoms, 2 defect positions): 42 s on 16 vCPUs (Intel Xeon).", "r²SCAN relaxation in a fixed cell, 5 runs (2×2×2 k-mesh): from 33 s (64 atoms, 4 steps) to 1.9 min (63 atoms, spin-polarised, 5 steps) on 16 vCPUs (Intel Xeon), summing to 6.7 min.", "r²SCAN single point, 7 runs (63 atoms, spin-polarised): from 52 s (2×2×2 k-mesh) to 2.3 min (3×3×3 k-mesh) on 16 vCPUs, summing to 9.6 min.", "r²SCAN single point (16 atoms, 32 k-points): 13 s on 4 vCPUs (Intel Xeon).", "Together these used 4.5 vCPU-hours.", "Its runs, timed or not, include those on the perfect crystal, but not any shared ones behind its element's energy."]}}